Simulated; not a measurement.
{"formula": "TiCo4Ir", "space_group": "F-43m", "property": "optical response and colour of a metal", "method": {"name": "r²SCAN", "program": "dft", "known_error": "In our tests on 21 metals, its reflectance near 633 nm missed the measured one by 4 percentage points in the median, but by 19 to 28 in copper, TiN and AuAl₂, and in an earlier test by 38 in VN."}, "notes": ["The spectrum is that of independent particles, without local fields or spin–orbit coupling. The free electrons' damping isn't calculated, but taken as 0.1 eV. The transitions between bands are smeared by 0.1 eV, and their lifetimes, which would smooth peaks and dips, are left out.", "A reflectance is a flat surface's at normal incidence, and the colour is that of its mirror reflection in daylight. They and ε are means over polarisations. The film is free-standing and has that mean ε, and the sunlight is AM1.5G. The sphere is far smaller than the wavelength, and a value for a range is a mean over photon energy. The dip is the lowest clear local minimum from 390 to 750 nm, and its place is only rough.", "These are the figures of the magnetic order that is given, and can change much with that order. The plasma energy and colour can be far off if the moments are false.", "The lowest plasmon is taken as the first energy at which ε₁ rises through zero with an ε₂ under 2, or under 5 if that zero is sharp. The strongest peak of energy loss can lie far higher. Over 8 eV ε₁ often grazes zero, so the plasmon can be many eV wide, and another zero could have counted. Its energy hasn't been tested against measurement.", "The remaining notes are on the crystal's structure and ground state.", "r²SCAN puts the magnetic metals Cr, Fe and Co too low in energy beside many of their compounds, so one that has been made can seem unstable, most of all where that element is among its competing phases.", "r²SCAN can give a metal moments that are too large, or that the real one lacks, and can choose the wrong order."], "values": {"unscreened_plasma_energy_of_free_electrons_eV": 3.02, "lowest_plasmon_eV": 9.45, "interband_onset_eV": null, "reflectance_percent": {"450 nm": 58, "550 nm": 57, "633 nm": 59, "650 nm": 59}, "permittivity_at_633_nm": {"ε1": -1.6, "ε2": 26}, "dip_in_reflectance": {"wavelength_nm": 420, "reflectance_percent": 53}, "interband_ε2": {"0.5 eV": 135, "0.75 eV": 88, "1 eV": 70, "1.25 eV": 39, "1.5 eV": 45, "2 eV": 27, "3 eV": 21, "5 eV": 7.7}, "plasmonic_quality_−ε1/ε2_at_633_nm": 0.06, "colour_CIELAB": {"L*": 80, "a*": 4, "b*": 1, "C*": 4}, "sunlight_absorbed_by_an_opaque_piece_percent": 36, "daylight_through_a_10_nm_film_percent": 19, "absorption_of_a_small_sphere_in_water_um2_per_um3": {"400 to 700 nm": 12, "700 to 1350 nm": 3.3}, "mean_interband_ε2_from_800_to_2500_nm": 69}, "structure": {"cell": {"a": 6.624}, "sites": [["Ti", "4a", 0, 0, 0], ["Co", "16e", 0.6251, 0.6251, 0.6251], ["Ir", "4c", 0.25, 0.25, 0.25]], "relaxed_in": "r²SCAN", "starting_structure": "a calculated one from the Alexandria database"}, "ground_state": {"method": "r²SCAN", "program": "dft", "energy_above_hull_meV_per_atom": 73, "magnetic_order": "ferrimagnetic"}, "notes_on_the_results": {"notes": ["The mean ε₁ first rises through zero at 0.22 eV, but with an ε₂ of 163 that is too damped to count as a plasmon. The lowest zero that is sharp, or has little loss, is the plasmon at 9.45 eV.", "Up to 8 eV, the mean ε₂ of the transitions between bands has a local peak of 142 at 0.4 eV. It is already over 1 at 0.3 eV, the lowest energy that is looked at, so no onset is given. A clear window, in which it stays under 1 just above the plasmon, is looked for only where the plasmon lies under 5 eV.", "The absorption of a small sphere of it in water has no strong, clear peak between 0.5 and 5 eV, but rises to 57 μm² per μm³ by 5 eV. The sphere's plasmon needs ε₁ near −3.5 and a small ε₂."]}, "run_times": {"this_property": ["r²SCAN single point with independent-particle optics (6 atoms, 11×11×11 k-mesh, 107 bands, k·p interpolation between the k-points, spin-polarised): 82 s on 4 vCPUs (AMD EPYC)."]}}